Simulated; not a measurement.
{"stack_from_the_bottom_up": "NiSi(010) | 4 atomic planes of Ta(110) | W(110)", "subject": "The electrical resistance and the adhesion of a thin crystalline layer between two conductors, as at the floor of a via in a chip's wiring.", "series": ["NiSi(010) | 4 atomic planes of Ta(110) | another conductor (what changes is that conductor, and with it the match of the lattices)", "W(110) | 4 atomic planes of Ta(110) | another conductor (what changes is that conductor, and with it the match of the lattices)", "Liners between NiSi(010) and W(110) (what changes is the liner, which is one sheet, a film of about 1 nm, or a few such films)"], "method": {"structure": "Plane-wave PAW r²SCAN in our DFT code, at 0 K, with a smooth cutoff centred on 480 eV and no spin–orbit coupling. The slab has 190 atoms and 85 Å², with vacuum beyond it and a dipole correction. Its crystals share one plane lattice, at which each bulk was relaxed along the normal. Each lead's outer planes keep that bulk's spacing, and the upper ones move as one block. The rest was relaxed with 10 k-points in the plane and 0.2 eV of Gaussian smearing, without spin.", "search": "The learned potentials PET-MAD-XS and PET-MAD proposed forms, in 1,125 relaxations and short anneals. Those varied each crystal's translation and twin, and the number of each lead's atoms at its face (by whole formula units), which come from or go to its bulk. The first, independent searches ended 0.00 and 0.01 J/m² over PET-MAD's lowest, and others went on from their forms, so a lower one may well exist. r²SCAN relaxed 7 forms, and the lowest that kept both leads' crystals whole is given. The faces, their terminations and orientation, and the repeat were chosen, and not searched. The interfaces were kept sharp, so mixing and reaction weren't tried.", "resistance": "Landauer transmission at zero bias between two semi-infinite perfect crystals, from plane-wave PAW DFT in our DFT code, in r²SCAN, PBEsol, LAK (the meta-GGA of Lebeda, Aschebrock and Kümmel) and PBEsol+SOC (with spin–orbit coupling), all on one structure. The junction's potential comes from a slab of 322 atoms, with about 15 Å or more of each crystal, k-points that span 38 Å or more, a Gaussian smearing of 0.1 eV and no search for lower electronic states. Each crystal's potential comes from a bulk run of its own. The plane waves fade out smoothly around 480 eV in r²SCAN, 360 eV in PBEsol, 570 eV in LAK and 360 eV in PBEsol+SOC. The conductance per area, G, is averaged over the electrons' energies at 300 K, with the atoms at rest, and is summed over 56 inequivalent k-points in r²SCAN, on a fixed mesh of 18×6. With G₁ and G₂ the perfect crystals' ballistic conductances, the specific resistance is 1/G − (1/G₁ + 1/G₂)/2, a formula that takes the arriving electrons' directions to be randomised. 1 fΩ m² is 10⁻¹⁵ Ω m².", "adhesion": "The work of adhesion parts two materials. A bare lead is left with a perfect, pure face, for which any atoms come from or go to its bulk, and a film stays on its other side. Each half keeps the stack's plane lattice, and was shaken and relaxed by r²SCAN, with no search for reconstructions. The energies are single points with 22 k-points and 0.15 eV of smearing, extrapolated to none, each with a search for lower electronic states, which tries other magnetic orders in r²SCAN only. PBEsol and RPBE use r²SCAN's structures, scaled evenly to their own mean volume of the two leads."}, "checks_and_errors": {"resistance": "This method missed its lab check. On sharp joins of 27 pairs of elemental metals, the main method differed from the resistances measured in cold, mostly sputtered multilayers by a factor of 1.8 on average, with 16 too high, and several off by over threefold. A magnet counted by a quarter of the sum of its two spins' resistances. Without the 4 pairs that mix most in those samples the mean factor was 1.6. Where two pairs' measurements differ by over 75%, it ordered them rightly 83% of the time. Through a layer of h-BN it was many orders of magnitude under the one measurement, whose transferred sheet may not have been in clean contact. We found no usable measurement for a conducting liner, a residue or a compound's join. As a second code, SIESTA with TBtrans repeated 88 of our smaller junctions in PBEsol, on the same structures and by the same formula. Of those, 53 had a liner or residue, and 81 were drawn at random. It gave no result on 2 more. It hadn't finished 2 more. Our DFT code's whole resistance differed from SIESTA's by a median 1.9%, and by at most 17%.", "adhesion": "Works of adhesion missed our lab check, on 12 similar pairs, nearly all with Cu. Clean cells at 0 K differed from the measurements, most of which were made hot, by 99% of their size on average (10 too high).", "our_tests_of_these_stacks": "In 12 stacks, longer leads with refined k-points moved the resistance by under 4%, but by 9% through graphene. In eight, denser k-points moved the work by under 1%. Relaxing 4 Å more of each lead moved the work by up to 3%, and the resistance by up to 4% in six joins and by 5, 9 and 21% through three crystalline films. In 11 such stacks drawn at random, a search of twice the effort from another seed found a form over 0.01 J/m² lower once, by 0.08 J/m². The match matters more: Mo(001) | TiN(001) | Mo(001) had about three times the resistance and twice the adhesion with Mo[100] along TiN[110], atom for atom, as with their cube axes aligned, at 8:9 cells. ", "limits": "The film has no vacancies or grain boundaries, and its atoms are at rest, so it lacks a real film's own resistivity, and its resistance needn't rise with its thickness. A real liner is often amorphous, off its formula or oxidised. A small repeat has no widely spaced misfit dislocations, and fixes the crystals' orientation and strain."}, "layers_in_r²SCAN": {"lower NiSi": {"crystal": "MnP type", "axes_of_its_indices_A": [5.1, 3.3, 5.6], "surface_cells": 3, "principal_strains_in_the_plane_percent": [0.6, -0.7], "strain_along_the_normal_percent": 0.0}, "Ta": {"crystal": "bcc", "surface_cells": 11, "principal_strains_in_the_plane_percent": [0.9, -0.5], "height_from_its_lowest_atom_to_its_highest_A": 7.26, "mean_and_largest_distance_of_an_atom_from_its_crystal's_site_A": [0.1, 0.2], "least_angle_between_its_closest_rows_and_those_of_the_crystal_below_deg": 7}, "upper W": {"crystal": "bcc", "surface_cells": 12, "principal_strains_in_the_plane_percent": [0.7, -0.6], "strain_along_the_normal_percent": -0.1, "least_angle_between_its_closest_rows_and_those_of_the_crystal_below_deg": 29}, "atoms_added_to_the_lower_and_the_upper_lead's_perfect_face": [2, 0]}, "resistance": {"by_method": {"r²SCAN": {"specific_resistance_fOhm_m2": 3.39, "conductance_per_fOhm_m2": 0.2036, "perfect_crystal's_ballistic_conductance_per_fOhm_m2": {"lower NiSi": 0.557, "upper W": 0.806}, "percent_of_channels_reflected": {"lower NiSi": 63.4, "upper W": 74.7}, "percent_that_must_reflect_for_want_of_a_channel_at_the_same_wavevector_of_this_cell": {"lower NiSi": 3.0, "upper W": 33.0}, "change_in_the_resistance_on_every_other_k_point_percent": -0.2}, "PBEsol": {"specific_resistance_fOhm_m2": 3.16, "conductance_per_fOhm_m2": 0.2175, "perfect_crystal's_ballistic_conductance_per_fOhm_m2": {"lower NiSi": 0.57, "upper W": 0.891}, "percent_of_channels_reflected": {"lower NiSi": 61.8, "upper W": 75.6}, "percent_that_must_reflect_for_want_of_a_channel_at_the_same_wavevector_of_this_cell": {"lower NiSi": 1.0, "upper W": 36.0}, "change_in_the_resistance_on_every_other_k_point_percent": -0.4}, "LAK": {"specific_resistance_fOhm_m2": 3.66, "conductance_per_fOhm_m2": 0.1896, "perfect_crystal's_ballistic_conductance_per_fOhm_m2": {"lower NiSi": 0.551, "upper W": 0.712}, "percent_of_channels_reflected": {"lower NiSi": 65.6, "upper W": 73.4}, "percent_that_must_reflect_for_want_of_a_channel_at_the_same_wavevector_of_this_cell": {"lower NiSi": 7.0, "upper W": 28.0}, "change_in_the_resistance_on_every_other_k_point_percent": 2.8}, "PBEsol+SOC": {"specific_resistance_fOhm_m2": 3.37, "conductance_per_fOhm_m2": 0.2027, "perfect_crystal's_ballistic_conductance_per_fOhm_m2": {"lower NiSi": 0.566, "upper W": 0.739}, "percent_of_channels_reflected": {"lower NiSi": 64.2, "upper W": 72.6}, "percent_that_must_reflect_for_want_of_a_channel_at_the_same_wavevector_of_this_cell": {"lower NiSi": 4.0, "upper W": 27.0}, "change_in_the_resistance_on_every_other_k_point_percent": 1.2}}, "range_across_methods_as_percent_of_their_mean": 14.8, "what_it_adds_to_a_via_of_10_by_10_nm_in_r²SCAN_ohm": 33.9}, "adhesion": {"lower NiSi | Ta": {"work_of_adhesion_J_m2": {"r²SCAN": 4.19, "PBEsol": 4.31, "RPBE": 3.52}, "work_functions_of_the_parted_faces_in_r²SCAN_eV": {"lower half": 4.84, "upper half": 4.85}}, "Ta | upper W": {"work_of_adhesion_J_m2": {"r²SCAN": 5.05, "PBEsol": 5.16, "RPBE": 4.38}, "work_functions_of_the_parted_faces_in_r²SCAN_eV": {"lower half": 4.84, "upper half": 4.83}}}, "other_low_forms": [{"r²SCAN_energy_over_the_given_form_J_m2": 0.007, "r²SCAN_specific_resistance_fOhm_m2": 3.26}], "with_copper_for_comparison": {"Cu(111) | 4 atomic planes of Ta(110) | Cu(111)": {"specific_resistance_fOhm_m2": {"r²SCAN": 1.41, "PBEsol": 1.27, "LAK": 1.63}, "work_of_adhesion_J_m2": {"r²SCAN": 3.49, "PBEsol": 3.61, "RPBE": 2.76}}}, "bonds_and_charges_in_r²SCAN": {"lower NiSi | Ta": {"spacing_of_the_two_first_layers_A": 2.14, "their_ranges_of_heights_A": [0.55, 0.34], "pairs_of_the_two_materials": {"Si-Ta": {"shortest_A": 2.58, "within_3.07_A": {"per_nm2": 24.6, "mean_A": 2.74}}, "Ni-Ta": {"shortest_A": 2.49, "within_3.3_A": {"per_nm2": 25.8, "mean_A": 2.83}}}, "atoms_at_the_interface": {"lower NiSi": {"Si": {"atoms": 7, "mean_bader_charge_e": -0.04}, "Ni": {"atoms": 7, "mean_bader_charge_e": -0.65}}, "Ta": {"Ta": {"atoms": 11, "mean_bader_charge_e": 0.36}}}}, "Ta | upper W": {"spacing_of_the_two_first_layers_A": 2.42, "their_ranges_of_heights_A": [0.14, 0.07], "pairs_of_the_two_materials": {"Ta-W": {"shortest_A": 2.62, "within_3.48_A": {"per_nm2": 37.5, "mean_A": 2.99}}}, "atoms_at_the_interface": {"Ta": {"Ta": {"atoms": 11, "mean_bader_charge_e": 0.19}}, "upper W": {"W": {"atoms": 12, "mean_bader_charge_e": -0.19}}}}, "the leads' deeper relaxed planes": {"lower NiSi": {"Si": {"atoms": 18, "mean_bader_charge_e": 0.53}, "Ni": {"atoms": 18, "mean_bader_charge_e": -0.51}}, "upper W": {"W": {"atoms": 24, "mean_bader_charge_e": 0.01}}}, "net_bader_charge_e_per_nm2": {"lower NiSi": -5.1, "Ta": 7.7, "upper W": -2.6}}, "structure": {"about": "The relaxed slab. Its first 36 atoms and its next 24 are perfect crystal, which the lower and the upper lead continue.", "cell_A": [[5.5295, 0.0, 0.0], [0.0, 15.4288, 0.0], [0.0, 0.0, 45.0]], "atoms_A": [["Si", 1.256, 4.185, 9.845], ["Si", 1.256, 14.471, 9.845], ["Si", 1.256, 9.328, 9.845], ["Si", 4.949, 1.614, 9.845], ["Si", 4.949, 11.899, 9.845], ["Si", 4.949, 6.756, 9.845], ["Ni", 3.444, 5.064, 9.845], ["Ni", 3.444, 15.35, 9.845], ["Ni", 3.444, 10.207, 9.845], ["Ni", 2.761, 2.492, 9.845], ["Ni", 2.761, 12.778, 9.845], ["Ni", 2.761, 7.635, 9.845], ["Si", 4.021, 3.45, 8.172], ["Si", 4.021, 13.736, 8.172], ["Si", 4.021, 8.593, 8.172], ["Si", 2.184, 0.879, 8.172], ["Si", 2.184, 11.165, 8.172], ["Si", 2.184, 6.022, 8.172], ["Ni", 0.68, 2.571, 8.172], ["Ni", 0.68, 12.857, 8.172], ["Ni", 0.68, 7.714, 8.172], ["Ni", -0.004, 0.0, 8.172], ["Ni", -0.004, 10.286, 8.172], ["Ni", -0.004, 5.143, 8.172], ["Si", 1.256, 4.185, 6.5], ["Si", 1.256, 14.471, 6.5], ["Si", 1.256, 9.328, 6.5], ["Si", 4.949, 1.614, 6.5], ["Si", 4.949, 11.899, 6.5], ["Si", 4.949, 6.756, 6.5], ["Ni", 3.444, 5.064, 6.5], ["Ni", 3.444, 15.35, 6.5], ["Ni", 3.444, 10.207, 6.5], ["Ni", 2.761, 2.492, 6.5], ["Ni", 2.761, 12.778, 6.5], ["Ni", 2.761, 7.635, 6.5], ["W", 4.793, 6.091, 34.962], ["W", 2.029, 6.091, 34.962], ["W", 0.186, 8.662, 34.962], ["W", 2.95, 8.662, 34.962], ["W", 1.107, 11.233, 34.962], ["W", 3.872, 11.233, 34.962], ["W", 2.029, 13.805, 34.962], ["W", 4.793, 13.805, 34.962], ["W", 2.95, 0.948, 34.962], ["W", 0.186, 0.948, 34.962], ["W", 3.872, 3.519, 34.962], ["W", 1.107, 3.519, 34.962], ["W", 0.186, 4.805, 37.201], ["W", 2.95, 4.805, 37.201], ["W", 1.107, 7.376, 37.201], ["W", 3.872, 7.376, 37.201], ["W", 2.029, 9.948, 37.201], ["W", 4.793, 9.948, 37.201], ["W", 2.95, 12.519, 37.201], ["W", 0.186, 12.519, 37.201], ["W", 3.872, 15.091, 37.201], ["W", 1.107, 15.091, 37.201], ["W", 4.793, 2.233, 37.201], ["W", 2.029, 2.233, 37.201], ["Si", 1.633, 3.905, 16.652], ["Si", 0.673, 14.023, 16.553], ["Si", 1.244, 9.469, 16.824], ["Si", 0.468, 1.066, 16.735], ["Si", 4.018, 11.306, 16.864], ["Si", 5.019, 6.764, 16.747], ["Ni", 3.493, 5.152, 16.541], ["Ni", 2.764, 13.134, 16.378], ["Ni", 4.565, 9.006, 16.931], ["Ni", 2.736, 1.891, 16.667], ["Ni", 0.741, 11.736, 16.731], ["Ni", 2.544, 7.613, 16.597], ["Si", 3.932, 3.379, 14.968], ["Si", 4.092, 13.707, 14.63], ["Si", 3.896, 8.568, 14.858], ["Si", 2.287, 0.85, 14.698], ["Si", 2.215, 11.294, 14.92], ["Si", 2.138, 6.035, 14.962], ["Ni", 0.763, 2.512, 14.851], ["Ni", 0.738, 12.944, 14.55], ["Ni", 0.582, 7.738, 14.949], ["Ni", 0.064, 15.412, 14.725], ["Ni", 5.471, 10.291, 14.886], ["Ni", 0.029, 5.099, 15.04], ["Si", 1.216, 4.208, 13.268], ["Si", 1.367, 14.522, 13.072], ["Si", 1.182, 9.308, 13.251], ["Si", 4.968, 1.667, 13.196], ["Si", 4.93, 11.803, 13.161], ["Si", 4.938, 6.717, 13.291], ["Ni", 3.416, 5.05, 13.273], ["Ni", 3.527, 15.369, 13.036], ["Ni", 3.367, 10.177, 13.26], ["Ni", 2.776, 2.535, 13.161], ["Ni", 2.789, 12.747, 13.039], ["Ni", 2.703, 7.61, 13.2], ["Si", 4.026, 3.487, 11.513], ["Si", 4.083, 13.724, 11.454], ["Si", 3.987, 8.575, 11.542], ["Si", 2.176, 0.927, 11.471], ["Si", 2.168, 11.098, 11.512], ["Si", 2.188, 6.007, 11.546], ["Ni", 0.677, 2.618, 11.511], ["Ni", 0.693, 12.83, 11.526], ["Ni", 0.645, 7.699, 11.554], ["Ni", 0.022, 0.036, 11.472], ["Ni", 5.503, 10.251, 11.503], ["Ni", 0.0, 5.163, 11.544], ["Ta", 1.839, 15.016, 18.632], ["Ta", 4.273, 1.059, 18.797], ["Ta", 1.197, 2.399, 18.896], ["Ta", 3.621, 3.811, 18.87], ["Ta", 0.686, 5.196, 18.743], ["Ta", 3.339, 6.623, 18.883], ["Ta", 0.443, 7.939, 18.945], ["Ta", 2.908, 9.387, 18.902], ["Ta", 5.418, 10.712, 18.97], ["Ta", 2.317, 12.136, 18.835], ["Ta", 4.754, 13.54, 18.645], ["Ta", 0.277, 0.256, 21.082], ["Ta", 2.776, 1.659, 21.133], ["Ta", 5.253, 3.075, 21.176], ["Ta", 2.239, 4.477, 21.172], ["Ta", 4.818, 5.876, 21.154], ["Ta", 1.843, 7.282, 21.235], ["Ta", 4.367, 8.686, 21.209], ["Ta", 1.378, 10.087, 21.244], ["Ta", 3.833, 11.504, 21.19], ["Ta", 0.79, 12.898, 21.102], ["Ta", 3.299, 14.29, 21.041], ["Ta", 4.299, 0.95, 23.435], ["Ta", 1.289, 2.347, 23.441], ["Ta", 3.772, 3.752, 23.454], ["Ta", 0.75, 5.155, 23.478], ["Ta", 3.331, 6.575, 23.516], ["Ta", 0.334, 7.98, 23.513], ["Ta", 2.816, 9.409, 23.522], ["Ta", 5.337, 10.798, 23.522], ["Ta", 2.352, 12.223, 23.457], ["Ta", 4.845, 13.608, 23.398], ["Ta", 1.786, 15.004, 23.378], ["Ta", 2.22, 4.364, 25.761], ["Ta", 5.263, 3.126, 25.804], ["Ta", 1.926, 7.234, 25.814], ["Ta", 4.786, 5.9, 25.891], ["Ta", 4.331, 8.685, 25.852], ["Ta", 3.873, 11.464, 25.883], ["Ta", 1.201, 10.14, 25.824], ["Ta", 3.37, 14.216, 25.782], ["Ta", 0.889, 12.998, 25.749], ["Ta", 2.871, 1.548, 25.827], ["Ta", 0.218, 0.359, 25.816], ["W", 2.11, 9.901, 28.267], ["W", 4.819, 9.972, 28.272], ["W", 2.889, 12.52, 28.215], ["W", 0.136, 12.509, 28.225], ["W", 3.869, 15.128, 28.254], ["W", 1.162, 15.051, 28.204], ["W", 4.784, 2.203, 28.262], ["W", 1.962, 2.279, 28.216], ["W", 0.24, 4.811, 28.223], ["W", 2.999, 4.815, 28.232], ["W", 1.023, 7.424, 28.267], ["W", 3.841, 7.358, 28.27], ["W", 2.948, 8.664, 30.501], ["W", 0.186, 8.663, 30.502], ["W", 3.87, 11.24, 30.492], ["W", 1.109, 11.238, 30.499], ["W", 4.792, 13.806, 30.486], ["W", 2.022, 13.804, 30.467], ["W", 0.192, 0.949, 30.479], ["W", 2.939, 0.947, 30.478], ["W", 1.109, 3.523, 30.473], ["W", 3.867, 3.522, 30.489], ["W", 2.024, 6.09, 30.501], ["W", 4.793, 6.088, 30.494], ["W", 3.872, 7.377, 32.725], ["W", 1.106, 7.374, 32.721], ["W", 4.792, 9.95, 32.724], ["W", 2.028, 9.952, 32.721], ["W", 0.184, 12.525, 32.714], ["W", 2.95, 12.524, 32.721], ["W", 1.107, 15.093, 32.716], ["W", 3.872, 15.09, 32.71], ["W", 2.027, 2.231, 32.717], ["W", 4.791, 2.234, 32.711], ["W", 2.95, 4.802, 32.716], ["W", 0.184, 4.801, 32.722], ["Si", 3.753, 15.191, 16.564], ["Ni", 5.025, 3.192, 16.912]]}, "run_times": ["r²SCAN relaxation of a bulk crystal, in our DFT code, 3 runs (1 to 8 atoms): 6 to 23 s each on 16 vCPUs (AMD EPYC).", "r²SCAN relaxation of the bulk crystals on their common plane lattice, in our DFT code (8 atoms): 59 s on 16 vCPUs (AMD EPYC).", "search for the stack's forms with the learned potentials PET-MAD-XS and PET-MAD, 4 runs (190 atoms): 1,525 to 3,118 s each on 16 vCPUs (AMD EPYC).", "r²SCAN relaxation of the stack, in our DFT code, 5 runs (190 to 192 atoms): 457 to 5,184 s each on 32 vCPUs (AMD EPYC, AMD EPYC 9755, Intel Xeon).", "r²SCAN single point of a strained bulk crystal, in our DFT code (8 atoms): 62 s on 16 vCPUs (AMD EPYC).", "r²SCAN relaxation of the stack, in our DFT code, 2 runs (188 to 190 atoms): 39 to 110 s each on one H100.", "r²SCAN single point, in our DFT code, 3 runs (104 to 190 atoms): 97 to 211 s each on one H100.", "r²SCAN single point, in our DFT code, in which at least one calculation stopped for want of memory: 847 s on 32 vCPUs (AMD EPYC).", "r²SCAN single point, in our DFT code (190 atoms): 4,120 s on 60 vCPUs (Intel Xeon).", "r²SCAN relaxation of one of the parted halves, in our DFT code, 3 runs (60 to 104 atoms): 206 to 931 s each on 16 vCPUs (Intel Xeon).", "r²SCAN single point, in our DFT code, 2 runs (60 to 84 atoms): 2,806 to 3,403 s each on 16 vCPUs (AMD EPYC, Intel Xeon).", "PBEsol relaxation of a bulk crystal, in our DFT code, 2 runs (1 to 8 atoms): 9 to 32 s each on 16 vCPUs (AMD EPYC).", "PBEsol single point, in our DFT code (84 atoms): 530 s on 16 vCPUs (AMD EPYC).", "RPBE relaxation of a bulk crystal, in our DFT code, 2 runs (1 to 8 atoms): 6 to 24 s each on 16 vCPUs (AMD EPYC).", "RPBE single point, in our DFT code, 2 runs (60 to 84 atoms): 981 to 1,189 s each on 16 vCPUs (Intel Xeon).", "r²SCAN single point, in our DFT code, in which at least one calculation stopped for want of memory: 1,384 s on 16 vCPUs (AMD EPYC).", "PBEsol single point, in our DFT code, in which at least one calculation stopped for want of memory, 2 runs: 649 to 663 s each on 16 vCPUs (AMD EPYC, Intel Xeon).", "PBEsol single point, in our DFT code, 4 runs (60 to 190 atoms): 24 to 74 s each on one H100.", "RPBE single point, in our DFT code, in which at least one calculation stopped for want of memory: 292 s on 16 vCPUs (AMD EPYC).", "RPBE single point, in our DFT code, 3 runs (104 to 190 atoms): 42 to 80 s each on one H100.", "PBEsol single point, in our DFT code, in which at least one calculation stopped for want of memory: 470 s on 32 vCPUs (AMD EPYC).", "RPBE single point, in our DFT code, in which at least one calculation stopped for want of memory: 731 s on 32 vCPUs (AMD EPYC 9755).", "PBEsol single point of a strained bulk crystal, in our DFT code (8 atoms): 42 s on 16 vCPUs (AMD EPYC).", "RPBE single point of a strained bulk crystal, in our DFT code (8 atoms): 67 s on 16 vCPUs (AMD EPYC).", "r²SCAN relaxation of one of the parted halves, in our DFT code (130 atoms): 636 s on 32 vCPUs (AMD EPYC 9755).", "r²SCAN transmission in our DFT code, 2 runs (322 atoms): 205 to 254 s each on one H100.", "PBEsol transmission in our DFT code (322 atoms): 177 s on one H100.", "LAK transmission in our DFT code (322 atoms): 261 s on one H100.", "transmission in our DFT code, with no result as it ran out of memory: 241 s on one H100.", "PBEsol+SOC transmission in our DFT code, in which at least one calculation stopped for want of memory: 7 s on 32 vCPUs (AMD EPYC 9755).", "PBEsol+SOC transmission in our DFT code (322 atoms): 1,052 s on one H100."]}